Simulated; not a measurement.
{"material": "amorphous SiO₂/largely crystalline HfO₂ with an oxide layer of 50% Dy and 50% Pr", "family": "dipole layers between amorphous silica and largely crystalline hafnia", "design": {"dopant": "Pr", "codopant": "Dy", "share": 50}, "added_cations_1e14_per_cm2": {"Dy": 3.63, "Pr": 3.63}, "method": "Learned potentials made this structure. NEP89 quenched the two films, and PET-MAD relaxed them, and then, with every mass set to 25 u, melted the middle of the stack at 5000 K, held it at 3200 K for 4.5 ps, cooled it to 1400 K in 9 ps and then to 100 K, and relaxed it. r²SCAN in our DFT code at 500 eV (PAW, Γ point, dipole correction) then relaxed it for up to 12 steps, towards 0.12 eV/Å. Atoms tagged 0 stayed where the potentials put them, and those tagged 2 moved as one body. The undoped stacks' and crystalline oxides' values were calculated beforehand in our DFT code, with the same PAW files. A threshold shift is the vacuum step of a blank, which is the same stack with a layer of HfO₂, less this stack's. The learned potential is poor for open 4f shells, so it melted Y in place of Dy, and only the DFT relaxation tells the two apart. There Dy is trivalent, with its 4f electrons held in the core, so their levels are left out of the gap. The learned potential is poor for open 4f shells, so it melted La in place of Pr, and only the DFT relaxation tells the two apart. There Pr is trivalent, with its 4f electrons held in the core, so their levels are left out of the gap.", "check_against_measurements": "This method missed its check: for six elements, differences between mean shifts were 0.32 V off, where 0.25 was allowed and predicting no change gives 0.44. That supports a large change's direction, and not its size. The other quantities are unchecked. Measured with Dy alone, in other stacks: about −0.25 V from a 1 nm cap, of which an unknown share reached the interface (Van Elshocht et al., Journal of Vacuum Science and Technology B 27, 209, 2009). No measured shift was compared for Pr.", "limits": "There is no silicon channel, gate metal or fixed charge, and the layer was put at the interface by hand. The potentials have no explicit long-range electrostatics. PET-MAD's energies favour large dipoles more than r²SCAN's do, so it probably exaggerates differences between layers. The slab's free faces can set its gap. The melt's height is fixed by an assumed volume for each oxide, which the added thickness mostly repeats.", "note": "This is one small glass. Its step scatters from glass to glass by 0.6 to 1.2 V, depending on the layer, so only the mean of many is a prediction. A state's shares are as our DFT code divides it among the atoms, and another division would give other shares.", "caution": "Some of these results are doubtful; see the notes after them.", "zero_of_the_shifts": "The blank only adds HfO₂ to HfO₂, which should shift nothing, yet its vacuum step lies 0.26 ± 0.05 V from that of the stack with no layer, for an unknown cause. So the zero of these shifts is unsure by about that much, and those from the blank were mostly more negative than the measured ones.", "threshold_shift_of_all_cells_V": {"mean": -0.549, "standard_error": 0.068, "cells": 128, "mean_from_the_stack_with_no_layer": -0.284}, "r2SCAN": {"vacuum_step_hafnia_less_silica_eV": 0.066, "slab_gap_eV": 4.014, "highest_filled_state_shares": {"O": 0.95, "Si": 0.0, "Hf": 0.05, "Pr": 0.0, "Dy": 0.0}, "lowest_empty_state_shares": {"O": 0.56, "Si": 0.11, "Hf": 0.1, "Pr": 0.22, "Dy": 0.02}, "threshold_shift_V": -1.082, "largest_force_left_eV_per_angstrom": 0.093, "dopants": {"Dy": {"effective_coordination_number": 5.85, "oxygen_bond_angstrom": 2.288, "share_of_its_oxygens_on_Si": 0.14, "share_of_its_oxygens_on_Hf": 0.86}, "Pr": {"effective_coordination_number": 5.25, "oxygen_bond_angstrom": 2.434, "share_of_its_oxygens_on_Si": 0.84, "share_of_its_oxygens_on_Hf": 0.21}}, "Si_O_Si_bridges": 42, "oxygens_on_one_Si": 12, "O_O_bonds": 0}, "structure_from_the_learned_potentials": {"cell_angstrom": [10.5, 10.5, 29.0], "elements": "O Si O O O Si Si Si Si O O Si O O O O Si O O O O O O Si O Si O O O O O Si O O O O Si O O Si O O Si O Si Si O O O Si Si Si Si O Si Si O Si O O O Si Si O O O O O O O O O O Hf O O O Hf Hf Hf O O O Hf O O O O Hf Hf Hf Hf O Hf Hf O O O O O Hf Hf O O O Hf Hf Hf O O O O O O O Hf O O O O O O O Hf O O Hf Hf Hf O O Hf O O O O Hf O O O O O O Hf Pr Pr O Pr Dy Dy Dy O O O O Dy Pr O O O O O O O", "tags": "10011101111111000001100011010111011110101011100001010001110100000111000122221112212121111111212211222121222122221112111221121212211122112211221211111111111111111111", "positions_angstrom": [[5.21, 10.222, 12.875], [4.524, 10.298, 5.675], [1.972, 4.996, 6.221], [2.962, 10.433, 9.419], [0.393, 3.321, 15.206], [2.922, 0.952, 10.677], [3.104, 3.962, 6.791], [10.073, 2.986, 13.859], [5.495, 1.033, 12.018], [0.839, 8.015, 10.372], [8.122, 6.482, 13.221], [9.363, 10.347, 13.625], [2.435, 0.46, 12.125], [8.188, 4.553, 11.104], [4.598, 0.019, 7.313], [3.506, 0.895, 5.012], [0.924, 6.164, 6.686], [7.426, 4.479, 6.068], [9.435, 8.549, 8.385], [3.701, 4.673, 12.839], [4.531, 1.277, 10.716], [1.912, 10.171, 6.617], [0.801, 6.593, 8.255], [9.848, 1.529, 6.019], [8.84, 3.981, 13.569], [7.931, 5.017, 12.677], [3.828, 8.836, 5.451], [9.631, 1.969, 10.908], [4.62, 3.964, 6.124], [4.78, 4.067, 10.582], [4.734, 6.357, 9.432], [10.326, 7.536, 9.245], [3.237, 8.404, 7.969], [7.055, 1.258, 11.535], [6.323, 7.45, 11.339], [4.188, 7.121, 14.077], [3.146, 5.917, 13.872], [7.57, 10.186, 7.268], [8.0, 9.798, 14.335], [2.565, 8.672, 6.495], [9.103, 10.13, 12.025], [9.697, 3.078, 6.426], [0.499, 2.805, 11.028], [5.004, 2.451, 12.823], [5.086, 7.685, 10.418], [2.15, 1.126, 5.895], [9.974, 0.565, 7.332], [9.91, 5.659, 6.302], [6.497, 2.114, 6.655], [4.789, 4.771, 9.11], [7.138, 0.727, 6.085], [8.53, 0.772, 11.041], [8.919, 4.444, 6.774], [8.658, 4.427, 8.392], [4.135, 9.626, 8.598], [9.161, 4.88, 9.875], [5.329, 8.983, 9.441], [5.038, 3.976, 12.2], [6.092, 4.233, 8.27], [1.913, 6.561, 13.001], [2.488, 2.455, 6.791], [8.942, 10.105, 8.15], [6.124, 3.7, 6.727], [1.508, 7.546, 6.012], [8.492, 1.073, 5.24], [0.172, 4.24, 10.251], [8.485, 0.173, 9.565], [9.3, 6.474, 9.883], [3.309, 4.565, 8.256], [6.03, 0.002, 5.139], [0.724, 1.404, 5.162], [1.871, 2.222, 10.368], [3.697, 2.66, 22.17], [5.448, 3.777, 22.452], [0.201, 5.187, 21.97], [5.441, 5.148, 23.92], [7.526, 6.828, 19.423], [7.234, 0.051, 19.902], [9.124, 7.794, 18.597], [7.2, 1.194, 23.561], [7.198, 10.437, 21.979], [8.895, 1.193, 19.534], [1.946, 10.397, 23.933], [5.36, 2.467, 18.047], [7.195, 7.911, 22.162], [5.677, 9.078, 15.946], [9.06, 0.724, 16.455], [3.684, 7.135, 19.654], [1.971, 7.8, 18.69], [3.723, 10.466, 19.869], [0.208, 5.127, 19.667], [2.03, 2.521, 18.744], [3.686, 5.188, 21.97], [7.093, 4.892, 19.648], [8.951, 3.775, 22.454], [8.944, 5.15, 23.921], [1.942, 4.006, 20.299], [0.302, 7.102, 19.763], [8.953, 10.398, 23.931], [5.448, 10.398, 23.934], [5.445, 9.028, 22.462], [3.766, 5.156, 19.658], [3.694, 10.436, 21.977], [2.035, 9.256, 20.291], [0.2, 2.66, 22.172], [3.691, 6.439, 23.555], [1.948, 3.778, 22.458], [0.206, 0.099, 19.85], [0.199, 10.438, 21.974], [0.194, 7.912, 22.165], [5.451, 2.34, 23.981], [1.94, 7.591, 23.985], [8.978, 4.161, 20.214], [5.406, 3.989, 20.367], [4.381, 2.098, 16.005], [3.699, 1.191, 23.561], [7.157, 3.424, 18.153], [7.33, 9.229, 18.374], [8.983, 9.251, 20.355], [1.95, 2.34, 23.988], [5.446, 7.588, 23.983], [3.666, 3.632, 18.236], [3.548, 1.133, 18.178], [7.193, 6.441, 23.55], [5.57, 1.278, 19.727], [7.19, 5.186, 21.966], [4.306, 10.493, 16.508], [8.946, 9.028, 22.458], [0.2, 1.189, 23.561], [0.684, 1.142, 18.016], [6.329, 4.668, 12.807], [7.585, 9.893, 16.384], [7.202, 2.662, 22.167], [8.941, 7.59, 23.982], [1.466, 7.718, 16.683], [1.985, 1.258, 20.265], [1.944, 9.028, 22.458], [3.693, 7.911, 22.171], [5.446, 9.27, 20.327], [9.649, 5.889, 17.914], [1.944, 5.148, 23.932], [8.949, 2.341, 23.988], [0.27, 9.183, 18.451], [0.194, 6.442, 23.555], [2.176, 6.25, 10.696], [2.884, 2.57, 14.51], [3.72, 9.195, 18.081], [6.421, 8.043, 13.52], [5.545, 7.783, 18.609], [0.457, 9.827, 16.369], [0.917, 5.526, 16.512], [9.004, 8.452, 16.644], [2.665, 5.012, 15.126], [2.685, 10.49, 15.321], [6.238, 0.838, 17.165], [9.207, 2.432, 17.741], [2.555, 9.028, 13.292], [5.444, 5.633, 18.511], [0.206, 9.619, 14.132], [9.522, 1.469, 13.796], [0.489, 3.712, 18.081], [2.014, 5.751, 18.409], [0.732, 3.112, 12.628], [3.674, 7.884, 11.207]]}, "structure_after_r2SCAN": {"cell_angstrom": [10.5, 10.5, 29.0], "elements": "O Si O O O Si Si Si Si O O Si O O O O Si O O O O O O Si O Si O O O O O Si O O O O Si O O Si O O Si O Si Si O O O Si Si Si Si O Si Si O Si O O O Si Si O O O O O O O O O O Hf O O O Hf Hf Hf O O O Hf O O O O Hf Hf Hf Hf O Hf Hf O O O O O Hf Hf O O O Hf Hf Hf O O O O O O O Hf O O O O O O O Hf O O Hf Hf Hf O O Hf O O O O Hf O O O O O O Hf Pr Pr O Pr Dy Dy Dy O O O O Dy Pr O O O O O O O", "tags": "10011101111111000001100011010111011110101011100001010001110100000111000122221112212121111111212211222121222122221112111221121212211122112211221211111111111111111111", "positions_angstrom": [[5.415, 10.176, 12.918], [4.524, 10.298, 5.675], [1.972, 4.996, 6.221], [3.007, 10.439, 9.468], [0.463, 3.143, 15.184], [3.102, 0.974, 10.717], [3.104, 3.962, 6.791], [10.194, 2.863, 13.796], [5.685, 0.974, 12.025], [0.868, 8.028, 10.359], [8.295, 6.323, 13.213], [9.696, 10.193, 13.434], [2.685, 0.586, 12.222], [8.34, 4.441, 11.092], [4.598, 0.019, 7.313], [3.506, 0.895, 5.012], [0.924, 6.164, 6.686], [7.426, 4.479, 6.068], [9.435, 8.549, 8.385], [3.822, 4.743, 12.509], [4.746, 1.128, 10.685], [1.912, 10.171, 6.617], [0.801, 6.593, 8.255], [9.848, 1.529, 6.019], [8.884, 3.77, 13.545], [8.053, 4.869, 12.664], [3.828, 8.836, 5.451], [9.819, 1.928, 10.797], [4.62, 3.964, 6.124], [4.918, 3.872, 10.468], [4.686, 6.289, 9.524], [10.339, 7.545, 9.257], [3.237, 8.404, 7.969], [7.26, 1.236, 11.619], [6.376, 7.441, 11.302], [4.404, 7.012, 13.964], [3.346, 5.817, 13.721], [7.57, 10.186, 7.268], [8.376, 9.562, 14.148], [2.565, 8.672, 6.495], [9.366, 10.046, 11.838], [9.697, 3.078, 6.426], [0.646, 2.815, 10.975], [5.092, 2.411, 12.745], [5.129, 7.681, 10.4], [2.15, 1.126, 5.895], [9.974, 0.565, 7.332], [9.91, 5.659, 6.302], [6.497, 2.114, 6.655], [4.793, 4.729, 9.106], [7.138, 0.727, 6.085], [8.7, 0.757, 11.009], [8.919, 4.444, 6.774], [8.658, 4.427, 8.392], [4.135, 9.626, 8.598], [9.252, 4.855, 9.852], [5.361, 8.924, 9.355], [5.151, 3.918, 12.076], [6.092, 4.233, 8.27], [2.064, 6.533, 12.982], [2.488, 2.455, 6.791], [8.942, 10.105, 8.15], [6.124, 3.7, 6.727], [1.508, 7.546, 6.012], [8.492, 1.073, 5.24], [0.3, 4.236, 10.164], [8.462, 0.219, 9.53], [9.339, 6.451, 9.888], [3.309, 4.565, 8.256], [6.03, 0.002, 5.139], [0.724, 1.404, 5.162], [2.067, 2.258, 10.384], [4.38, 2.547, 21.945], [6.13, 3.664, 22.227], [0.884, 5.074, 21.745], [6.124, 5.035, 23.696], [8.098, 6.764, 19.222], [7.915, -0.035, 19.714], [9.727, 7.674, 18.434], [7.883, 1.081, 23.336], [7.881, 10.324, 21.754], [9.572, 1.082, 19.273], [2.629, 10.285, 23.708], [6.017, 2.348, 17.766], [7.878, 7.798, 21.937], [6.19, 8.834, 15.868], [9.611, 0.543, 16.242], [4.326, 7.007, 19.4], [2.595, 7.68, 18.46], [4.364, 10.31, 19.653], [0.868, 4.994, 19.497], [2.697, 2.402, 18.502], [4.369, 5.075, 21.745], [7.771, 4.792, 19.381], [9.634, 3.663, 22.229], [9.627, 5.038, 23.696], [2.624, 3.879, 20.068], [0.923, 6.974, 19.545], [9.636, 10.285, 23.706], [6.131, 10.286, 23.709], [6.128, 8.916, 22.236], [4.447, 5.036, 19.429], [4.377, 10.323, 21.752], [2.693, 9.123, 20.074], [0.883, 2.548, 21.947], [4.374, 6.326, 23.33], [2.631, 3.665, 22.233], [0.85, 0.007, 19.622], [0.882, 10.326, 21.748], [0.877, 7.8, 21.94], [6.134, 2.228, 23.756], [2.623, 7.478, 23.76], [9.632, 4.036, 20.01], [6.105, 3.9, 20.132], [4.715, 1.922, 15.728], [4.382, 1.078, 23.336], [7.819, 3.284, 17.887], [7.918, 9.182, 18.176], [9.643, 9.138, 20.132], [2.633, 2.228, 23.763], [6.128, 7.476, 23.758], [4.341, 3.505, 18.022], [4.224, 1.0, 17.978], [7.876, 6.328, 23.325], [6.298, 1.171, 19.407], [7.873, 5.074, 21.741], [4.803, 10.382, 16.281], [9.629, 8.916, 22.232], [0.883, 1.077, 23.336], [1.34, 1.03, 17.732], [6.434, 4.592, 12.721], [8.118, 9.747, 16.204], [7.885, 2.549, 21.942], [9.624, 7.478, 23.757], [1.988, 7.575, 16.468], [2.626, 1.137, 20.02], [2.626, 8.916, 22.233], [4.376, 7.799, 21.946], [6.088, 9.163, 20.091], [10.168, 5.727, 17.794], [2.627, 5.036, 23.707], [9.632, 2.228, 23.763], [0.897, 9.07, 18.259], [0.877, 6.33, 23.33], [2.226, 6.266, 10.661], [3.086, 2.259, 14.325], [4.269, 9.075, 17.864], [6.651, 7.917, 13.512], [6.151, 7.684, 18.311], [0.964, 9.691, 16.191], [1.375, 5.433, 16.369], [9.567, 8.306, 16.481], [2.957, 4.768, 14.886], [3.07, 10.314, 15.179], [6.734, 0.753, 16.716], [9.883, 2.345, 17.417], [2.838, 8.931, 13.205], [6.098, 5.516, 18.248], [0.579, 9.522, 13.907], [9.76, 1.32, 13.613], [1.15, 3.601, 17.873], [2.616, 5.64, 18.183], [0.825, 3.145, 12.572], [3.718, 7.954, 11.155]]}, "notes_on_the_results": {"known_limit": "Where our DFT code holds a lanthanide's 4f shell in the core, it uses pslibrary's PAW files with an added f projector. That projector was set by agreement with VASP, so a repeat in VASP isn't wholly independent. "}, "run_times": ["melt and quench of 2 cells with the learned potential PET-MAD, 64 runs (164 atoms): 3,172 to 6,674 s each on 4 vCPUs (AMD EPYC, Intel Xeon).", "r²SCAN relaxation in our DFT code, 128 runs (164 atoms): 151 to 1,107 s each on 16 vCPUs (AMD EPYC, Intel Xeon).", "HSE06 single point in our DFT code, 4 runs (164 atoms): 592 to 872 s each on 16 vCPUs (AMD EPYC, Intel Xeon)."]}